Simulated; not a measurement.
{"formula": "Hf3Ga", "space_group": "Pm-3m", "property": "orbital make-up of the electronic states", "method": {"name": "r²SCAN, with Löwdin's projections of the states", "program": "our DFT code", "known_error": "In our tests on 61 crystals, our DFT code and VASP agreed within 0.05 eV on a centre and 1 point on a share nine times in ten, but another choice of orbitals often changes a share by 10 to 60% of itself, and typically moves a centre by 0.1 eV, or by 0.3 for an early metal's d and 0.7 for a metal's p."}, "notes": ["Our DFT code projects the states on free atoms' orbitals, made orthogonal by Löwdin's method, and our own script averages over energy, so counts and shares are approximate.", "A shell's centre is the mean energy of the middle 80% of its filled states, over all its element's atoms, and its marks are the means around their 10% and 90% points. Its count includes its share of the bonds, so a formally empty shell has one too.", "Energies are from the Fermi level, and states are counted down to −17 eV. A shell may have gaps between its marks, so its centre is a mean and needn't be a level. Weight in a distant band can pull a mark far out, and the centre too.", "Densities of states are of both spins, and are converged to about 5%, except beside narrow peaks and in dips. Those at the Fermi level are averaged over about 0.1 eV, so beside a steep edge they take in its tail.", "The rest of the states lies in shells that aren't named, such as most elements' outer s, or in no orbital, as between the atoms. Most metals' empty p shells aren't projected on, so their neighbours' counts and shares take in part of that weight.", "These states are calculated without spin–orbit coupling, which would split Hf 5d."], "structure": {"cell": {"a": 4.293}, "sites": [["Hf", "3c", 0, 0.5, 0.5], ["Ga", "1a", 0, 0, 0]], "relaxed_in": "r²SCAN", "starting_structure": "a calculated one from the Alexandria database"}, "values": {"filled_shells": {"Hf 5d": {"electrons_per_atom": 3.1, "centre_eV": -1.76, "lower_mark_eV": -4.6, "upper_mark_eV": -0.3}, "Ga 4s": {"electrons_per_atom": 1.1, "centre_eV": -7.09, "lower_mark_eV": -8.2, "upper_mark_eV": -4.7}, "Ga 4p": {"electrons_per_atom": 2.5, "centre_eV": -2.77, "lower_mark_eV": -5.0, "upper_mark_eV": -1.1}}, "states_at_the_fermi_level_per_eV_per_atom": 0.73, "mean_states_per_eV_per_atom_in_ranges_from_the_fermi_level": {"−1.5 to 0 eV": 0.82, "−0.3 to 0 eV": 0.87, "0 to 0.3 eV": 0.55, "0 to 1.5 eV": 0.83}, "shares_at_the_fermi_level_percent": {"Hf 5d": 81, "Ga 4p": 9, "Ga 4s": 1, "the rest": 10}, "states_at_the_fermi_level_per_eV_per_atom_of_its_element": {"Hf 5d": 0.78, "Ga 4s": 0.022, "Ga 4p": 0.26}}, "ground_state": {"method": "r²SCAN", "program": "our DFT code", "energy_above_hull_meV_per_atom": 92, "magnetic_order": "none"}, "notes_on_the_results": {"notes": ["Within 1.5 eV of the Fermi level the density of states, per eV and atom and averaged over about 0.1 eV, is highest (1.38) at +0.80 eV. It stays above half of that from +0.43 to +1.23 eV. Within 1.5 eV of the Fermi level it is lowest (0.17) at the upper end of that range."]}, "run_times": {"this_property": ["Our DFT code, r²SCAN single point with density of states (4 atoms, 8×8×8 k-mesh, 15×15×15 k-mesh for the density of states): 7 s on 4 vCPUs (AMD EPYC)."]}}